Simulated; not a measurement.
{"formula": "Rh5Ga2Ge", "space_group": "Pbam", "property": "electric field gradients and quadrupole couplings", "method": {"name": "r²SCAN", "program": "dft", "known_error": "In our tests on 74 crystals, 83 quadrupole couplings of various elements lay typically 10% from the measured ones, and within 25% four times in five, though small ones can be far off."}, "notes": ["The gradients are for atoms at rest. Vzz is the tensor's principal value of largest size. A coupling is the size of eQVzz/h, for the isotope's tabulated quadrupole moment Q (Stone, IAEA, INDC(NDS)-0833, 2021). A site's number counts its element's sites in the structure's order."], "caution": "Some of these results are doubtful; see the notes after them.", "values": {"sites": {"Rh1": {"Vzz_1e21_V_per_m2": 2.37, "asymmetry": 0.25}, "Rh2": {"Vzz_1e21_V_per_m2": 1.93, "asymmetry": 0.09}, "Rh3": {"Vzz_1e21_V_per_m2": 3.18, "asymmetry": 0.19}, "Ga": {"Vzz_1e21_V_per_m2": 5.46, "asymmetry": 0.09, "Vzz_axis": "at 55° to its shortest bond (to Rh)", "isotope": "69Ga", "quadrupole_coupling_size_MHz": 22.6, "highest_NQR_line_MHz": 11.3}, "Ge": {"Vzz_1e21_V_per_m2": 6.33, "asymmetry": 0.35, "isotope": "73Ge", "quadrupole_coupling_size_MHz": 30.0, "highest_NQR_line_MHz": 4.95}}}, "structure": {"cell": {"a": 5.309, "b": 10.158, "c": 4.088}, "sites": [["Rh", "2a", 0, 0, 0], ["Rh", "4g", 0.1394, 0.2727, 0], ["Rh", "4h", 0.1648, 0.6081, 0.5], ["Ga", "4h", 0.1308, 0.8584, 0.5], ["Ge", "2c", 0, 0.5, 0]], "relaxed_in": "r²SCAN", "starting_structure": "a calculated one from the Alexandria database"}, "ground_state": {"method": "r²SCAN", "program": "dft", "energy_above_hull_meV_per_atom": 0, "magnetic_order": "none"}, "notes_on_the_results": {"notes": ["Among the atoms of Ga, Vzz lies along 2 different directions.", "By Löwdin's projections, Ga's p orbital along the axis of Vzz holds 0.68 electrons, and the two across it 0.76 each on average. These counts move charge from anions to cations, so they compare only between sites with like neighbours, and to about 0.03 electron. In our tests an imbalance of under 0.2 electron followed the gradient poorly.", "At Rh1, Rh2, Rh3 and Ge, a coarser mesh of k-points may change the gradient by up to a quarter, or by 0.04 × 10²¹ V/m² where it is small."]}, "run_times": {"this_property": ["r²SCAN single point with electric field gradients, 2 runs (16 atoms): 11 s (400 k-points) and 46 s (864 k-points) on 16 vCPUs.", "r²SCAN single point (16 atoms, 400 k-points): 32 s on 16 vCPUs (Intel Xeon).", "Together these used 24 vCPU-minutes."]}}